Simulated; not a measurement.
{"formula": "HfNb6Cl18", "space_group": "R-3", "property": "relaxed structure and formation energy", "method": {"name": "r²SCAN+rVV10", "program": "dft"}, "notes": ["A learned potential took the relaxation's first steps, and DFT finished it. No distortion of lower symmetry was looked for, except any that an order of spins or orbitals brings, so the crystal may be unstable against one.", "The values with spin–orbit coupling rest on a further run, with no atom moved. All the others leave it out.", "The hull is built from a list of measured and predicted phases of these elements, in the same method. Most of those were relaxed by a learned potential and then loosely by DFT, which in a few left the potential's cell as it was.", "In our tests the cohesive energies of 22 transition metals missed by 0.4 eV per atom on average, and a compound carries its elements' errors in proportion.", "A label such as Cl1 counts that element's sites, in the structure's order.", "The formation energy is relative to hcp Hf, bcc Nb and Cl₂ molecules.", "Our list of phases has no other structure of this formula, so none was compared.", "The gap of a halide in r²SCAN+rVV10 is typically 25 to 35% too narrow, by our tests."], "structure": {"cell": {"a": 9.208, "c": 24.986}, "sites": [["Hf", "3a", 0, 0, 0], ["Nb", "18f", 0.0452, 0.1995, 0.5472], ["Cl", "18f", 0.0315, 0.2329, 0.9436], ["Cl", "18f", 0.0478, 0.2459, 0.1679], ["Cl", "18f", 0.053, 0.236, 0.3882]], "relaxed_in": "r²SCAN+rVV10", "before_relaxation": {"source": "a guess, made by putting other elements into another crystal's structure, and relaxing or resizing it with learned potentials", "space_group": "R-3", "cell": {"a": 9.389, "c": 25.105}, "sites": [["Hf", "3a", 0, 0, 0], ["Nb", "18f", 0.0481, 0.1972, 0.5471], ["Cl", "18f", 0.023, 0.2255, 0.9436], ["Cl", "18f", 0.0466, 0.255, 0.1677], ["Cl", "18f", 0.0557, 0.2335, 0.3885]]}}, "values": {"formation_energy_eV_per_atom": -1.733, "energy_above_hull_meV_per_atom": 0, "cohesive_energy_eV_per_atom": 4.57, "band_gap_eV": 1.14, "gap_is_direct": false, "least_direct_gap_eV": 1.2, "density_g_per_cm3": 3.73, "volume_Å3_per_atom": 24.46, "magnetic_order": "none", "formation_energy_with_spin_orbit_eV_per_atom": -1.733, "band_gap_with_spin_orbit_eV": 1.13, "least_direct_gap_with_spin_orbit_eV": 1.18, "dimensions_of_bonding": 3, "is_polar": false, "nearest_neighbours_Å": {"Nb–Cl": 2.45, "Hf–Cl": 2.46}, "neighbours": {"Hf": "6 Cl at 2.46 Å [HfCl₆ octahedron]", "Nb": "5 Cl (4 at 2.45 and 1 at 2.74 Å) and 4 Nb at 2.89 Å", "Cl1": "1 Hf at 2.46 Å and 1 Nb at 2.74 Å (Hf–Cl–Nb 135°)", "Cl2": "2 Nb at 2.45 Å (72° apart)", "Cl3": "2 Nb at 2.45 Å (72° apart)"}, "lowest_mixture_of_other_formulas": [{"formula": "Nb3Cl7", "space_group": "Cmce", "share_of_atoms": 0.8, "formation_energy_eV_per_atom": -1.604, "structure_is_from": "the Materials Project"}, {"formula": "HfCl4", "space_group": "P2/c", "share_of_atoms": 0.2, "formation_energy_eV_per_atom": -2.168, "structure_is_from": "the Materials Project"}], "energy_above_that_mixture_meV_per_atom": -16}, "notes_on_the_results": {"notes": ["Through its 6 Cl, Hf shares corners with 6 Nb. Through its 5 Cl, Nb shares corners with 1 Hf and 4 Nb (Nb–Cl–Nb 72°).", "The relaxed crystal is itself among the listed phases, one built by analogy with a form of LuNb₆Cl₁₈.", "No lower state came from starting with parallel or opposed spins.", "The band gap is indirect, from the zone-boundary point k = (0, 0, 1.5) to the zone-boundary point k = (0.5, 0, 0.5). The least direct gap lies at a point near k = (0.01, 0.12, 1.46). Here k is in the reciprocal axes of the conventional cell."], "on_the_method": {"known_error": "On compounds with a large volume per atom in our tests, it missed measured formation enthalpies by 0.06 eV per atom and volumes by 1.7% on average. Its competing phases and elements may have used any of our builds. Put on one zero, their energies agreed within 0.13 meV per atom in nine of ten, but about one magnetic run in fifty ended in another state."}}, "run_times": {"relaxation_and_ground_state": ["The learned potential PET-MAD, first guess at the structure, which DFT may not use (25 atoms): 13 s on 4 vCPUs (Intel Xeon).", "r²SCAN+rVV10 single point, 3 runs (25 atoms): from 10 s (4×4×4 k-mesh) to 29 s (16 k-points, spin-polarised, light settings) on 16 vCPUs (Intel Xeon), summing to 55 s.", "r²SCAN+rVV10 single point, 2 runs (25 atoms, 16 k-points): 20 s (light settings) and 20 s on 4 vCPUs (Intel Xeon).", "r²SCAN+rVV10 relaxation (25 atoms, 16 k-points, 5 steps): 19 s on 16 vCPUs (Intel Xeon).", "r²SCAN+rVV10 single point with band energies, 4 runs (25 atoms, 16 k-points): from 15 s (bands at 19 k-points) to 29 s (bands at 38 k-points) on 16 vCPUs (Intel Xeon), summing to 77 s.", "r²SCAN+rVV10+SOC single point with band energies (25 atoms, 16 k-points, bands at 10 k-points): 27 s on 16 vCPUs (Intel Xeon).", "Together these used 51 vCPU-minutes."]}}